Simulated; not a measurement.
{"formula": "C8H9NO6", "space_group": "Pc", "property": "effective masses", "method": {"name": "r²SCAN+rVV10 without spin–orbit coupling or phonons, as the bare bands' conductivity masses, averaged over each edge's carriers at 300 K", "program": "The DFT code and BoltzTraP2 26.3.1"}, "notes": ["A carrier's mass is the harmonic mean over directions.", "The distance to the next band is the least at one k-point, among the states within 0.1 eV of the edge.", "A density-of-states mass gives the effective density of states at 300 K, and can lie under the conductivity mass where a band isn't parabolic.", "Values are capped at 50 mₑ. A heavier mass is only rough, and the interpolation's noise can make it far too light.", "Coordinates of k are in the reciprocal axes of the conventional cell.", "The remaining notes are on the crystal's structure and ground state.", "In a crystal of molecules, the gap in r²SCAN+rVV10 was typically 35 to 45% narrower than by G₀W₀ in our tests."], "values": {"electron_mass_mₑ": 5.9, "electron_masses_by_direction_mₑ": {"at 4° from the normal to the bc plane": 2.7, "at 4° from c": 7.6, "along b": "over 50"}, "electron_density_of_states_mass_mₑ": 5.1, "effective_density_of_conduction_states_at_300_K_per_cm3": 2.9e+20, "conduction_bottom_at": "Γ", "distance_to_the_next_conduction_band_eV": 0.0, "hole_mass_mₑ": 3.0, "hole_masses_by_direction_mₑ": {"at 10° from the normal to the bc plane": 1.6, "at 10° from c": 2.9, "along b": "over 50"}, "hole_density_of_states_mass_mₑ": 3.1, "effective_density_of_valence_states_at_300_K_per_cm3": 1.4e+20, "valence_top_at": "zone-boundary point k = (0.5, 0, 0)", "distance_to_the_next_valence_band_eV": 0.09}, "structure": {"cell": {"a": 3.882, "b": 13.105, "c": 8.56, "beta": 102.37}, "sites": [["C", "2a", 0, 0.0522, 0], ["C", "2a", 0.0181, 0.2571, 0.3538], ["C", "2a", 0.0534, 0.1239, 0.867], ["C", "2a", 0.1256, 0.4344, 0.4269], ["C", "2a", 0.1604, 0.2325, 0.9269], ["C", "2a", 0.263, 0.2306, 0.4877], ["C", "2a", 0.3661, 0.4023, 0.5594], ["C", "2a", 0.9469, 0.361, 0.3192], ["H", "2a", 0.0767, 0.4847, 0.9059], ["H", "2a", 0.2881, 0.0935, 0.8298], ["H", "2a", 0.331, 0.1523, 0.5183], ["H", "2a", 0.3479, 0.1296, 0.1333], ["H", "2a", 0.514, 0.4548, 0.6456], ["H", "2a", 0.6261, 0.2814, 0.6851], ["H", "2a", 0.5928, 0.3313, 0.1269], ["H", "2a", 0.7908, 0.0778, 0.6563], ["H", "2a", 0.8858, 0.1979, 0.2759], ["O", "2a", 0.0146, 0.307, 0.8537], ["O", "2a", 0.2098, 0.065, 0.1416], ["O", "2a", 0.4132, 0.2341, 0.0517], ["O", "2a", 0.7197, 0.3915, 0.1907], ["O", "2a", 0.7608, 0.126, 0.7406], ["O", "2a", 0.7824, 0.0165, 0.4769], ["N", "2a", 0.4332, 0.3024, 0.587]], "relaxed_in": "r²SCAN+rVV10", "starting_structure": "a measured one from the Crystallography Open Database"}, "ground_state": {"method": "r²SCAN+rVV10", "program": "dft", "energy_above_hull_meV_per_atom": 175, "magnetic_order": "none"}, "notes_on_the_results": {"notes": ["Electrons, whose edge lies at Γ: 2.66 mₑ at 4° from the normal to the bc plane, 7.60 at 4° from c and 190 along b, with a harmonic mean of 5.86. Their density-of-states mass, with all bands and valleys, is 5.11 mₑ. At the edge's own wavevector, the next band lies 0.16 eV higher. Among the states within 0.1 eV of the edge, that vertical distance falls to zero.", "Holes, whose edge lies at the zone-boundary point k = (0.5, 0, 0): 1.56 mₑ at 10° from the normal to the bc plane, 2.94 at 10° from c and 92 along b, with a harmonic mean of 3.03. Their density-of-states mass, with all bands and valleys, is 3.14 mₑ. At the edge's own wavevector, the next band lies 0.23 eV lower. Among the states within 0.1 eV of the edge, that vertical distance falls to about 0.09 eV.", "The remaining notes are on the crystal's structure and ground state.", "Its volume ends 6% smaller than in the measured structure from which it began. The calculation leaves out thermal and zero-point expansion."], "on_the_method": {"known_error": "We have no test on crystals of molecules or on bands as narrow as its electrons' and holes', whose masses depend strongly on the functional, and whose real carriers often hop as small polarons."}}, "run_times": {"this_property": ["r²SCAN+rVV10 single point with band energies, 5 runs (48 atoms, 24 k-points): from 21 s (bands at 47 k-points) to 2.3 min (bands at 320 k-points) on 16 vCPUs (Intel Xeon), summing to 7.8 min.", "BoltzTraP2, band interpolation and Boltzmann transport (48 atoms, 10 bands, 501 irreducible k-points): 7 s on 4 vCPUs (AMD EPYC).", "Together these used 2.1 vCPU-hours."]}}